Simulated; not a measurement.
{"formula": "Mg2Ir3Al9", "space_group": "Cmcm", "property": "relaxed structure and formation energy", "method": {"name": "r²SCAN", "program": "dft", "known_error": "On alloys and other crystals with few anions or none in our tests, it missed measured formation enthalpies by 0.05 eV per atom and volumes by 1.5% on average. Its competing phases and elements may have used any of our builds. Put on one zero, their energies agreed within 0.13 meV per atom in nine of ten, but about one magnetic run in fifty ended in another state."}, "notes": ["A learned potential took the relaxation's first steps, and DFT finished it. No distortion of lower symmetry was looked for, except any that an order of spins or orbitals brings, so the crystal may be unstable against one.", "The values with spin–orbit coupling rest on a further run, with no atom moved. All the others leave it out.", "The hull is built from a list of measured and predicted phases of these elements, in the same method. Most of those were relaxed by a learned potential and then loosely by DFT, which in a few left the potential's cell as it was.", "In our tests the cohesive energies of 22 transition metals missed by 0.4 eV per atom on average, and a compound carries its elements' errors in proportion.", "The states at the Fermi level are averaged over about 0.1 eV.", "A label such as Ir1 counts that element's sites, in the structure's order.", "The formation energy is relative to hcp Mg, fcc Ir and fcc Al.", "Our list of phases has no other structure of this formula, so none was compared."], "values": {"formation_energy_eV_per_atom": -0.606, "energy_above_hull_meV_per_atom": 30, "cohesive_energy_eV_per_atom": 4.69, "band_gap_eV": 0.0, "states_at_fermi_level_per_eV_per_atom": 0.31, "unenhanced_sommerfeld_coefficient_mJ_per_K2_per_mol_of_atoms": 0.72, "density_g_per_cm3": 6.41, "volume_Å3_per_atom": 16.06, "magnetic_order": "none", "formation_energy_with_spin_orbit_eV_per_atom": -0.601, "band_gap_with_spin_orbit_eV": 0.0, "states_at_fermi_level_with_spin_orbit_per_eV_per_atom": 0.31, "dimensions_of_bonding": 3, "is_polar": false, "nearest_neighbours_Å": {"Ir–Al": 2.5, "Mg–Al": 2.98}, "neighbours": {"Mg": "11 Al at 2.98 to 3.04 Å and 6 Ir (2 at 3.36, 2 at 3.37 and 2 at 3.46 Å)", "Ir1": "8 Al (2 at 2.54, 2 at 2.55 and 4 at 2.57 Å) and 4 Mg at 3.36 Å", "Ir2": "8 Al at 2.50 to 2.60 Å", "Al1 and Al3": "2 Ir at 2.53 to 2.54 Å, 6 Al at 2.73 to 2.79 Å and 2 Mg at 2.99 to 3.04 Å", "Al2": "3 Ir (1 at 2.55 and 2 at 2.60 Å), 5 Al (1 at 2.73, 2 at 2.75 and 2 at 2.79 Å) and 2 Mg at 3.03 Å", "Al4": "3 Ir (1 at 2.50, 1 at 2.56 and 1 at 2.57 Å), 5 Al at 2.73 to 2.87 Å and 3 Mg (1 at 2.98 and 2 at 3.03 Å)"}, "lowest_mixture_of_other_formulas": [{"formula": "IrAl3", "space_group": "P6_3/mmc", "share_of_atoms": 0.857, "formation_energy_eV_per_atom": -0.742, "structure_is_from": "the Materials Project"}, {"formula": "Mg", "share_of_atoms": 0.143}], "energy_above_that_mixture_meV_per_atom": 30}, "structure": {"cell": {"a": 12.791, "b": 7.471, "c": 9.411}, "sites": [["Mg", "8g", 0.1626, 0.1608, 0.25], ["Ir", "4a", 0, 0, 0], ["Ir", "8e", 0.3267, 0, 0], ["Al", "4c", 0, 0.873, 0.25], ["Al", "8f", 0, 0.3335, 0.0597], ["Al", "8g", 0.108, 0.553, 0.25], ["Al", "16h", 0.1665, 0.1692, 0.5721]], "relaxed_in": "r²SCAN", "before_relaxation": {"source": "a guess, made by putting other elements into another crystal's structure, and relaxing or resizing it with learned potentials", "space_group": "Cmcm", "cell": {"a": 12.843, "b": 7.525, "c": 9.285}, "sites": [["Mg", "8g", 0.1558, 0.1584, 0.25], ["Ir", "4a", 0, 0, 0], ["Ir", "8e", 0.326, 0, 0], ["Al", "4c", 0, 0.8648, 0.25], ["Al", "8f", 0, 0.3332, 0.0542], ["Al", "8g", 0.1069, 0.5511, 0.25], ["Al", "16h", 0.1676, 0.1696, 0.5756]]}}, "notes_on_the_results": {"notes": ["The relaxed crystal is itself among the listed phases, one built by analogy with a form of Ca₂Ir₃Al₉.", "No lower state came from starting with parallel or opposed spins."]}, "run_times": {"relaxation_and_ground_state": ["The learned potential PET-MAD, first guess at the structure, which DFT may not use (28 atoms): 12 s on 4 vCPUs (Intel Xeon).", "r²SCAN single point (28 atoms, 3×3×3 k-mesh, spin-polarised): 20 s on 4 vCPUs (AMD EPYC).", "r²SCAN single point, 9 runs: from 5 s (28 atoms, 72 k-points, light settings) to 22 s (28 atoms, 72 k-points, spin-polarised, light settings) on 16 vCPUs (AMD EPYC), summing to 1.8 min.", "r²SCAN relaxation (28 atoms, 96 k-points, 6 steps): 10 s on 16 vCPUs (AMD EPYC).", "r²SCAN single point with band energies (28 atoms, 96 k-points, bands at 106 k-points): 24 s on 16 vCPUs (AMD EPYC).", "r²SCAN single point with density of states (28 atoms, 48 k-points, 384-point k-mesh for the density of states): 13 s on 16 vCPUs (AMD EPYC).", "r²SCAN+SOC single point with density of states (28 atoms, 48 k-points, 384-point k-mesh for the density of states): 53 s on 16 vCPUs (AMD EPYC).", "Together these used 57 vCPU-minutes."]}}